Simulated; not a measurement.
{"material": "amorphous Bi₅₃Ba₃₁Hf₁₆ oxide", "family": "optical oxide films and glasses", "design": {"base": "Bi", "second": "Ba", "second_percent": 31, "third": "Hf", "third_percent": 16, "fourth": null, "fourth_percent": 0}, "nominal_atomic_percent": {"Ba": 12.78, "Bi": 21.86, "Hf": 6.6, "O": 58.76}, "method": "One cell of this glass, which learned potentials quenched from the melt and DFT then relaxed. One cell's values scatter about the glass's. Springs kept the hot anions from pairing. So fast a quench leaves more disorder than a real glass has, and the composition may really crystallise or unmix. VASP then calculated the cells in r²SCAN+rVV10 at one k-point, without spin. A cell counts as relaxed if no force is over 0.15 eV/Å. A learned potential proposes how the ions follow a strain or a field, and directions in which it slides are pinned. That can leave one cell's modulus a fifth too high. The moduli are Voigt's averages, an upper bound. Neighbours are counted within 1.32 times the cation's usual distance to its three nearest anions, and their means are over the cations. The mean bond length averages each kind of bond's median. The formation energy is from the elements' crystals and molecules, whose runs had their own cutoff and k-meshes, with no correction. The electrons' responses are plain r²SCAN's. ε∞ and the Born charges are from our DFT code, by perturbation theory on a 3×3×3 mesh, and the ions' part of κ from its r²SCAN+rVV10 forces at one k-point. For the charges and the ions' part, our DFT code first relaxed each cell's atoms and volume again, in r²SCAN+rVV10. ε∞, the other values and any relaxed structure shown are of the cells as VASP had relaxed them. The spectrum is VASP's, of independent electrons on a 2×2×2 mesh, with the empty bands raised by HSE06's shift. Tauc's line is fitted where α is 30,000 to 200,000 per cm, and no gap is given where it ends well below the cells' lowest transitions. The index is at 633 nm, from our DFT code's ε∞, with that spectrum's dispersion.", "check_against_measurements": {"summary": "Against measurements on dense films and bulk glasses of oxides and oxynitrides, this method's mean error, and its root-mean-square error in a change, were: density 1% low and 5% (45 cases); Young's modulus 18% low and 21% (29 cases); index 1% high and 3% (34 cases); dielectric constant κ 3% low and 37% (76 cases); Tauc gap 13% low and 23% (31 cases, and 1 with no value). Over amorphous materials of all sorts, they were 1% high and 2% for 50 bond lengths, and 1% high and 13% for 53 coordination numbers. No formation energy or thermal conductivity was compared. Those cases had ε∞, the Born charges and the forces from VASP, so the index and κ with our DFT code's haven't been compared with measurements.", "properties": {"density": {"bar": "met", "least_change_taken_as_resolved": "12%"}, "Young's modulus": {"bar": "missed, with an error in a change of 21% (23% among films), against a bar of 11% and 64% for predicting no change", "least_change_taken_as_resolved": "26%"}, "refractive index": {"bar": "missed, with an error in a change of 4.1% among films, against a bar of 3.5% and 19% for predicting no change", "least_change_taken_as_resolved": "7%"}, "dielectric constant κ": {"bar": "missed, with an error in a change of 37% (45% among films), against a bar of 15% and 90% for predicting no change", "least_change_taken_as_resolved": "57%"}, "Tauc gap": {"bar": "missed, with an error in a change of 23%, against a bar of 9% and 39% for predicting no change", "least_change_taken_as_resolved": "26%"}, "mean bond length": {"bar": "missed, with an error in a change of 2.7% among films, against a bar of 2% and 22% for predicting no change", "least_change_taken_as_resolved": "4%"}, "mean coordination number": {"bar": "missed, with an error in a change of 13% (15% among films), against a bar of 10% and 69% for predicting no change", "least_change_taken_as_resolved": "17%"}}}, "atoms_in_the_cell": {"Ba": 13, "Bi": 22, "Hf": 6, "O": 58}, "density_g_per_cm3": 7.254, "youngs_modulus_gpa": null, "mean_coordination": 5.244, "mean_bond_length_angstrom": 2.408, "formation_energy_ev_per_atom": -2.2, "static_dielectric_constant": 17.855, "refractive_index": 2.142, "tauc_gap_ev": 3.304, "bulk_modulus_gpa": null, "shear_modulus_gpa": null, "electronic_dielectric_constant": 4.31, "hse06_gap_between_levels_at_gamma_ev": 3.254, "failures": [], "structure_from_the_learned_potential": {"cubic_cell_side_angstrom": 12.568, "positions_angstrom": {"Ba": [[2.695, 0.26, 1.408], [2.575, 4.62, 11.872], [12.048, 10.263, 1.769], [3.23, 5.73, 6.222], [0.544, 2.861, 3.604], [4.794, 7.195, 9.149], [11.786, 1.148, 12.072], [3.711, 9.179, 3.439], [7.49, 3.42, 6.138], [10.903, 10.173, 9.23], [11.575, 1.433, 7.73], [10.915, 7.544, 12.423], [9.259, 10.138, 5.769]], "Bi": [[6.784, 12.39, 3.968], [4.042, 1.973, 4.545], [7.892, 9.384, 2.063], [3.967, 5.479, 2.803], [1.321, 10.411, 11.13], [7.343, 9.504, 9.632], [11.601, 5.076, 6.235], [0.79, 6.587, 8.906], [1.624, 10.852, 7.567], [6.163, 1.955, 1.121], [7.267, 5.421, 11.478], [5.17, 3.668, 9.018], [0.146, 8.597, 5.341], [9.097, 6.566, 8.556], [7.911, 0.29, 7.886], [10.144, 0.613, 2.867], [9.572, 3.839, 1.196], [9.601, 6.879, 3.765], [8.402, 11.974, 11.97], [5.043, 10.507, 6.763], [2.67, 1.174, 10.28], [6.61, 7.054, 5.709]], "Hf": [[5.048, 11.047, 11.963], [0.829, 6.233, 2.773], [8.918, 2.673, 10.153], [11.274, 4.781, 10.42], [1.023, 11.76, 4.459], [5.179, 7.921, 0.174]], "O": [[3.871, 7.152, 1.437], [5.68, 2.281, 7.658], [8.858, 2.356, 8.139], [3.486, 12.094, 11.361], [11.969, 10.444, 4.576], [6.56, 11.445, 10.754], [8.92, 8.673, 8.308], [8.496, 11.319, 3.515], [3.117, 3.793, 4.531], [10.599, 7.881, 5.344], [7.623, 0.663, 5.719], [9.213, 4.712, 10.118], [12.067, 5.384, 3.949], [10.251, 12.199, 1.038], [2.346, 0.881, 4.11], [10.965, 2.44, 1.827], [2.718, 5.792, 8.908], [9.116, 0.589, 10.414], [0.545, 11.694, 9.578], [4.168, 2.588, 10.591], [1.872, 10.91, 2.871], [0.472, 5.639, 10.921], [12.265, 0.31, 3.299], [2.143, 10.257, 5.503], [7.586, 1.583, 2.584], [4.742, 8.485, 6.93], [7.443, 6.826, 9.921], [12.115, 4.826, 8.506], [5.131, 6.552, 4.312], [4.916, 9.12, 11.077], [8.938, 10.179, 10.936], [7.031, 7.691, 0.726], [7.978, 8.293, 3.868], [0.709, 6.325, 6.578], [12.24, 3.148, 5.951], [6.901, 3.585, 10.29], [10.886, 4.792, 12.473], [12.089, 9.479, 11.434], [0.772, 12.401, 6.514], [10.692, 6.821, 9.865], [5.639, 12.532, 0.728], [5.776, 10.47, 4.834], [8.306, 5.73, 5.051], [0.047, 9.415, 7.314], [1.719, 2.021, 11.875], [1.764, 4.81, 1.801], [5.941, 5.502, 7.035], [8.753, 2.65, 12.273], [9.783, 12.031, 7.523], [0.84, 11.741, 0.028], [0.08, 7.686, 1.794], [4.881, 9.822, 1.012], [10.979, 2.772, 10.176], [6.994, 10.574, 7.667], [5.206, 6.111, 11.584], [4.513, 2.148, 2.475], [9.804, 8.751, 1.841], [2.465, 6.704, 3.824]]}}, "structure_relaxed_by_dft": {"cubic_cell_side_angstrom": 12.426, "positions_angstrom": {"Ba": [[2.745, 0.282, 1.416], [2.644, 4.613, 11.676], [11.942, 10.136, 1.784], [3.182, 5.765, 6.153], [0.557, 2.814, 3.57], [4.749, 7.115, 8.987], [11.689, 1.105, 11.984], [3.683, 9.013, 3.38], [7.497, 3.378, 6.017], [10.775, 10.069, 9.159], [11.46, 1.401, 7.726], [10.462, 7.591, 12.28], [9.197, 10.047, 5.691]], "Bi": [[6.662, 12.316, 3.866], [4.037, 1.993, 4.612], [7.685, 9.317, 2.146], [3.876, 5.341, 2.75], [1.33, 10.218, 11.069], [7.255, 9.378, 9.492], [11.416, 5.019, 6.186], [0.752, 6.562, 8.855], [1.646, 10.691, 7.556], [6.144, 2.032, 1.039], [7.196, 5.351, 11.334], [5.11, 3.584, 8.801], [0.184, 8.46, 5.289], [9.021, 6.481, 8.421], [7.745, 0.28, 7.804], [10.026, 0.594, 2.874], [9.369, 3.79, 1.299], [9.547, 6.836, 3.633], [8.321, 11.812, 11.906], [4.939, 10.428, 6.594], [2.591, 1.178, 10.131], [6.592, 6.945, 5.624]], "Hf": [[5.019, 10.941, 11.752], [0.76, 6.129, 2.661], [8.817, 2.633, 10.055], [11.152, 4.767, 10.394], [1.054, 11.629, 4.447], [5.138, 7.817, 0.127]], "O": [[3.802, 7.045, 1.36], [5.615, 2.149, 7.445], [8.787, 2.33, 8.058], [3.416, 11.898, 11.144], [11.833, 10.352, 4.579], [6.529, 11.346, 10.539], [8.856, 8.599, 8.151], [8.356, 11.186, 3.401], [3.056, 3.809, 4.501], [10.497, 7.75, 5.299], [7.578, 0.63, 5.624], [9.097, 4.695, 10.006], [11.863, 5.317, 3.878], [10.121, 12.027, 1.031], [2.358, 0.875, 4.116], [10.827, 2.401, 1.818], [2.68, 5.697, 8.847], [9.117, 0.572, 10.371], [0.579, 11.537, 9.508], [4.168, 2.5, 10.446], [1.894, 10.771, 2.857], [0.482, 5.608, 10.872], [12.18, 0.296, 3.221], [2.174, 10.111, 5.475], [7.636, 1.641, 2.47], [4.614, 8.392, 6.739], [7.379, 6.814, 9.799], [11.955, 4.778, 8.439], [5.083, 6.464, 4.239], [4.913, 9.023, 10.869], [8.834, 9.95, 10.924], [6.997, 7.552, 0.658], [7.821, 8.172, 3.916], [0.653, 6.321, 6.512], [12.044, 3.068, 5.892], [6.828, 3.525, 10.095], [10.616, 4.838, 12.409], [11.891, 9.39, 11.391], [0.825, 12.276, 6.502], [10.608, 6.795, 9.755], [5.636, 0.015, 0.647], [5.704, 10.398, 4.65], [8.244, 5.619, 4.928], [0.074, 9.242, 7.289], [1.728, 2.013, 11.802], [1.752, 4.688, 1.748], [5.898, 5.353, 6.981], [8.484, 2.669, 12.174], [9.652, 11.881, 7.495], [0.891, 11.601, 0.081], [12.351, 7.561, 1.725], [4.871, 9.721, 0.955], [10.869, 2.766, 10.156], [6.893, 10.465, 7.493], [5.118, 6.034, 11.39], [4.578, 2.151, 2.543], [9.647, 8.733, 2.027], [2.375, 6.613, 3.739]]}}, "notes_on_the_results": {"why_null": "Values of youngs_modulus_gpa, bulk_modulus_gpa and shear_modulus_gpa that aren't known to be sound are left out."}, "run_times": ["r²SCAN response to a field in our DFT code, 8 runs (99 to 102 atoms): 47 to 61 s each on one H100.", "r²SCAN+rVV10 relaxation in our DFT code, 4 runs (99 to 102 atoms): 86 to 327 s each on 8 vCPUs (AMD EPYC, Intel Xeon).", "r²SCAN+rVV10 force constants in our DFT code, along moves proposed by the learned potential PET-MAD-S 1.6, 4 runs (99 to 102 atoms): 186 to 370 s each on 8 vCPUs (AMD EPYC, Intel Xeon)."]}